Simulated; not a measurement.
{"formula": "VO2", "space_group": "C2/m", "property": "relaxed structure and formation energy", "method": {"name": "r²SCAN+U (U = 1 eV on V)", "program": "dft", "known_error": "On oxides and halides with a U in our tests, it missed measured formation enthalpies by 0.03 eV per atom and volumes by 1% on average. Its competing phases and elements may have used any of our builds. Put on one zero, their energies agreed within 0.13 meV per atom in nine of ten, but about one magnetic run in fifty ended in another state."}, "notes": ["The hull is built from a list of measured and predicted phases of these elements, in the same method. Most of those were relaxed by a learned potential and then loosely by DFT, which in a few left the potential's cell as it was.", "The energies of the metals with a U, and of O₂, F₂ and Cl₂, each have a shift that is fitted to measured formation enthalpies.", "The states at the Fermi level are averaged over about 0.1 eV.", "A label such as V1 counts that element's sites, in the structure's order.", "The formation energy is relative to V's fitted energy and O₂'s fitted energy.", "A real form can lie above another if it is made at high pressure or temperature. DFT can also misrank two forms, as r²SCAN puts rutile above anatase, and hcp Co above bcc.", "r²SCAN+U can choose the wrong magnetic order, or give one to a crystal that really has none.", "A U can give moments to a compound with one d electron that really has none, as it does the metal SrVO₃, and VO₂, whose ions really pair."], "caution": "Some of these results are doubtful; see the notes after them.", "structure": {"cell": {"a": 12.042, "b": 3.653, "c": 6.475, "beta": 106.49}, "sites": [["V", "4i", 0.1015, 0, 0.1848], ["V", "4i", 0.1923, 0, 0.7672], ["O", "4i", 0.0604, 0, 0.8724], ["O", "4i", 0.1337, 0, 0.5066], ["O", "4i", 0.2691, 0, 0.1581], ["O", "4i", 0.3623, 0, 0.7895]], "relaxed_in": "r²SCAN+U (U = 1 eV on V)", "before_relaxation": {"source": "a measured one from the Crystallography Open Database", "space_group": "C2/m", "cell": {"a": 12.03, "b": 3.693, "c": 6.42, "beta": 106.1}, "sites": [["V", "4i", 0.098, 0, 0.2], ["V", "4i", 0.195, 0, 0.775], ["O", "4i", 0.066, 0, 0.905], ["O", "4i", 0.137, 0, 0.509], ["O", "4i", 0.262, 0, 0.127], ["O", "4i", 0.358, 0, 0.771]]}}, "values": {"formation_energy_eV_per_atom": -2.457, "energy_above_hull_meV_per_atom": 8, "band_gap_eV": 0.0, "states_at_fermi_level_per_eV_per_atom": 0.25, "unenhanced_sommerfeld_coefficient_mJ_per_K2_per_mol_of_atoms": 0.59, "density_g_per_cm3": 4.03, "volume_Å3_per_atom": 11.38, "magnetic_order": "ferromagnetic", "kind_of_order_is_decided_in_this_method": true, "net_moment_μB_per_formula_unit": 1.0, "dimensions_of_bonding": 3, "is_polar": false, "nearest_neighbours_Å": {"V–O": 1.63}, "neighbours": {"V1": "6 O at 1.87 to 2.07 Å [VO₆ octahedron, uneven bonds, angles 78 to 103°]", "V2": "6 O (1 at 1.63, 4 at 1.90 to 2.01 and 1 at 2.44 Å) [VO₆ octahedron, uneven bonds, angles 75 to 105°]", "O1": "3 V (1 at 1.88, 1 at 1.90 and 1 at 1.94 Å)", "O2": "2 V at 1.63 and 2.01 Å (166° apart)", "O3": "4 V (2 at 1.91, 1 at 2.07 and 1 at 2.44 Å)", "O4": "3 V (2 at 1.87 and 1 at 2.01 Å)"}, "shortest_distances_of_other_pairs_Å": {"V–V": 2.9}, "lowest_mixture_of_other_formulas": [{"formula": "V8O15", "space_group": "P-1", "share_of_atoms": 0.548, "formation_energy_eV_per_atom": -2.483, "structure_is_from": "the Materials Project"}, {"formula": "V6O13", "space_group": "C2/m", "share_of_atoms": 0.452, "formation_energy_eV_per_atom": -2.405, "structure_is_from": "the Materials Project"}], "energy_above_that_mixture_meV_per_atom": -10}, "measured": ["Measured at an unlisted temperature: a = 12.030 Å, b = 3.693 Å, c = 6.420 Å and β = 106.10° (Théobald et al., Journal of Solid State Chemistry 17, 431, 1976; COD 1530870). The relaxed volume is 0.3% smaller. In the measured cell, the relaxed fractional coordinates put every atom within 0.21 Å of its measured place.", "Measured: band gap 0.6 eV (give or take 0.1, in a phase that strain holds, at an unstated temperature, by infrared spectroscopy and ellipsometry, on a twinned crystal).", "Measured: density 4.05 g/cm³ (VO2(B)).", "Measured on VO2 (α): formation enthalpy -715.5 kJ/mol (298 K).", "Measured on VO2 (P21/c): formation enthalpy -2.46 eV/atom (298 K).", "Measured on VO2 (II): formation enthalpy -721 kJ/mol, or -2.49 eV/atom (298 K).", "Measured: volume 11.42 Å³/atom (diffraction)."], "notes_on_the_results": {"notes": ["DFT reaches this structure both by itself and after a learned potential has taken the relaxation's first steps. No distortion of lower symmetry was looked for, except any that an order of spins or orbitals brings, so the crystal may be unstable against one.", "Through its 6 O, V1 shares edges with 4 V, and corners with 4 V (V–O–V 149 to 166°). Through its 6 O, V2 shares edges with 5 V, and corners with 4 V (V–O–V 145 to 166°).", "The crystal lies 8 meV per atom above another structure of this formula, one from our own calculations in space group P2_1/c. That structure has a formation energy of −2.465 eV per atom and 9.8 Å³ per atom, and is listed with 12 atoms in its primitive cell. On its own mesh of k-points, that structure's gap is 0.6 eV in r²SCAN+U (a full calculation may find another magnetic order, and a gap that differs by about 1 eV).", "Another structure of this formula, a measured one (COD 3000344) in space group P2_1/c, lies 1 meV per atom above the crystal, which counts as a tie, and its volume is about 13% smaller.", "The relaxed crystal is itself among the listed phases, one from our own calculations.", "Occupations of the d shells' natural orbitals, out of 1 for each spin, with U = 1 eV on V: V1, majority 0.94, 0.48, 0.33, 0.28, 0.27 and minority 0.27, 0.25, 0.15, 0.13, 0.09; V2, majority 0.77, 0.36, 0.33, 0.31, 0.30 and minority 0.31, 0.27, 0.24, 0.21, 0.12.", "The electrons with a U may settle in several states, and this is the lowest that a search found in this cell.", "Its electrons could fill whole bands, but these overlap the next by at least 0.73 eV.", "The crystal comes out as a metal with its U, which suits insulators: a U favours moments, and an order of charges or orbitals that would open a gap can be missed."]}, "run_times": {"relaxation_and_ground_state": ["r²SCAN+U single point, 33 runs (spin-polarised): from 4 s (12 atoms, 72 k-points) to 90 s (24 atoms, 384 k-points) on 16 vCPUs, summing to 14 min.", "r²SCAN+U single point, 10 runs (12 atoms): from 8 s (36 k-points, spin-polarised, light settings) to 39 s (72 k-points, spin-polarised) on 4 vCPUs, summing to 2.6 min.", "r²SCAN+U search for the lowest filling of the orbitals, 3 runs (12 atoms, 16 k-points, spin-polarised, light settings): 6 to 44 s each on 4 vCPUs (AMD EPYC), summing to 91 s.", "r²SCAN+U relaxation, 3 runs (12 atoms, spin-polarised): from 38 s (120 k-points, 8 steps) to 92 s (128 k-points, 15 steps) on 4 vCPUs (AMD EPYC), summing to 3.5 min.", "r²SCAN+U relaxation (12 atoms, 756 k-points, spin-polarised, 6 steps): 7 s on one H100 GPU.", "r²SCAN+U relaxation, 5 runs (spin-polarised): from 44 s (12 atoms, 768 k-points, 5 steps) to 94 s (24 atoms, 80 k-points, 13 steps) on 16 vCPUs (AMD EPYC), summing to 6.0 min.", "r²SCAN+U single point with band energies, 2 runs (12 atoms, 768 k-points, spin-polarised): 29 s (bands at 11 k-points) and 41 s (bands at 463 k-points) on 16 vCPUs (AMD EPYC).", "r²SCAN+U single point with band energies (12 atoms, 768 k-points, bands at 62 k-points, spin-polarised): 80 s on 4 vCPUs (AMD EPYC 9R45).", "Together these used 6.3 vCPU-hours and 7 s of an H100."]}}